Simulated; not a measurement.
{"formula": "Al8C3N4", "space_group": "R-3m", "property": "lattice thermal conductivity", "of": {"temperature_K": 300}, "method": {"name": "the phonons' Boltzmann equation with three-phonon, four-phonon and isotope scattering but none by electrons, and wave-like tunnelling between branches, on forces from r²SCAN", "program": "The DFT code, phono3py 4.13 and FourPhonon 1.3, with our own scripts for the force constants", "known_error": "In our test on six metals, against the lattice's part in published calculations that have the electrons' scattering, three came within 15% and three were about 2 to 4 times too high, and four carbides and nitrides that we checked for their high values were 4 to 9 times too high."}, "notes": ["The crystal is taken as perfectly ordered, and any mixing of its elements on one kind of site, as in a solid solution, would usually lower the conductivity, and greatly if their masses differ widely.", "The conductivity is a mean over directions, for the perfect lattice as it is at 0 K, whether or not that survives to this temperature.", "The force constants were fitted to the forces in 84 randomly displaced supercells, without the long-range forces of Born charges, which need a gap.", "In r²SCAN the crystal has no gap, or one of under 0.1 eV. Heat that electrons carry, which is most of a good metal's, is left out, and so is their scattering of phonons. In our test, InAs, InSb and black phosphorus, whose calculated gaps are under 0.1 eV, came within 13% of their measured conductivities. Cu, TiC and θ-TaN came within 15% of the lattice's part in published calculations that have that scattering, but W was 4 times as high. Al was about 2 to 3.5 times as high as published even without it. TiN, HfN, TaC and NbC, which were checked for their high values, were 4 to 9 times as high as published lattice parts.", "The strongest bonds set the cubic forces' share, which says little of a loosely held atom.", "The carriers' medians are weighted by the heat that each mode carries, and that of the free path needn't be the product of the other two. These medians follow whichever modes still carry the heat, so more scattering can raise them.", "Branches are counted from the lowest at each wavevector.", "The phonons' mesh has 507 wavevectors, and a listed mode's share of the heat is that of all its equivalent wavevectors together. The modes nearest Γ also stand for the longer waves that the mesh misses, so their shares, and those of the lowest frequencies, depend on the mesh.", "Tunnelling between branches is in the conductivity, and is left out of the shares of the heat and of the medians.", "The grains' walls are taken to scatter every phonon. The values by axis within one grain have the bulk crystal's tunnelling.", "An element's sites are numbered in the order in which the structure lists them.", "The heat capacity and the diffusivity too are the vibrations' alone.", "The supercells' electrons are smeared by 0.2 eV, which weakens any anomaly that comes from the Fermi surface.", "Wavevectors q are in the reciprocal axes of the conventional cell."], "structure": {"cell": {"a": 3.213, "c": 55.348}, "sites": [["Al", "6c", 0, 0, 0.0627], ["Al", "6c", 0, 0, 0.1501], ["Al", "6c", 0, 0, 0.2252], ["Al", "6c", 0, 0, 0.3158], ["C", "3a", 0, 0, 0], ["C", "6c", 0, 0, 0.1901], ["N", "6c", 0, 0, 0.0958], ["N", "6c", 0, 0, 0.2826]], "relaxed_in": "r²SCAN", "starting_structure": "a measured one from the Crystallography Open Database"}, "values": {"conductivity_W_per_m_K": 53, "conductivity_by_axis_W_per_m_K": {"a": 61, "b": 61, "c": 35}, "isotopically_pure_conductivity_W_per_m_K": 53, "conductivity_in_100_nm_grains_W_per_m_K": 28, "conductivity_by_axis_within_one_100_nm_grain_W_per_m_K": {"a": 35, "b": 35, "c": 15}, "frequency_below_which_heat_is_carried_in_100_nm_grains_cm-1": {"50%": 227, "90%": 384}, "percent_of_heat_by_the_lowest_three_branches_in_100_nm_grains": 28, "lattice_thermal_diffusivity_mm2_per_s": 22, "isochoric_heat_capacity_MJ_per_m3_K": 2.42, "heat_carriers": {"median_free_path_nm": 65, "median_speed_km_per_s": 5.2, "median_lifetime_ps": 12, "percent_of_heat_capacity_that_carries_half_the_heat": 2.9}, "frequency_below_which_heat_is_carried_cm-1": {"50%": 167, "90%": 349}, "percent_of_heat_by_frequency_cm-1": {"0 to 50": 4, "50 to 100": 24, "100 to 150": 18, "150 to 200": 14, "200 to 250": 14, "250 to 300": 10, "300 to 350": 6, "350 to 400": 5, "over 400": 4}, "percent_of_heat_by_branch": {"1": 17, "2": 18, "3": 10, "4": 5, "5": 9, "6": 5, "7 to 45": 37}, "modes_that_carry_the_most_heat": [{"branch": 2, "at": "q = (1/13, 0, 0)", "equivalent_wavevectors": 6, "frequency_cm-1": 55, "speed_km_per_s": 6.0, "lifetime_ps": 97, "percent_of_heat": 4.1}, {"branch": 3, "at": "q = (1/13, 0, 0)", "equivalent_wavevectors": 6, "frequency_cm-1": 95, "speed_km_per_s": 9.9, "lifetime_ps": 33, "percent_of_heat": 3.8}, {"branch": 5, "at": "q = (0, 1/13, 1)", "equivalent_wavevectors": 6, "frequency_cm-1": 112, "speed_km_per_s": 9.9, "lifetime_ps": 37, "percent_of_heat": 3.4}, {"branch": 1, "at": "q = (1/13, 0, 0)", "equivalent_wavevectors": 6, "frequency_cm-1": 53, "speed_km_per_s": 5.5, "lifetime_ps": 68, "percent_of_heat": 2.4}, {"branch": 1, "at": "q = (1/13, 0, 1)", "equivalent_wavevectors": 6, "frequency_cm-1": 65, "speed_km_per_s": 5.3, "lifetime_ps": 92, "percent_of_heat": 2.4}, {"branch": 2, "at": "q = (0, 0, 1)", "equivalent_wavevectors": 2, "frequency_cm-1": 35, "speed_km_per_s": 5.8, "lifetime_ps": 260, "percent_of_heat": 2.2}, {"branch": 1, "at": "q = (0, 0, 1)", "equivalent_wavevectors": 2, "frequency_cm-1": 35, "speed_km_per_s": 5.8, "lifetime_ps": 260, "percent_of_heat": 2.2}, {"branch": 5, "at": "q = (1/13, 0, 1)", "equivalent_wavevectors": 6, "frequency_cm-1": 108, "speed_km_per_s": 9.4, "lifetime_ps": 23, "percent_of_heat": 1.9}], "heat_capacity_weighted_anharmonic_linewidth_percent_of_frequency": 0.54, "cubic_forces_at_classical_thermal_displacements_percent_of_harmonic": 14, "four_phonon_percent_of_heat_carrying_phonons_scattering": 4, "tunnelling_percent_of_conductivity": 1}, "ground_state": {"method": "r²SCAN", "program": "dft", "energy_above_hull_meV_per_atom": 116, "magnetic_order": "none"}, "notes_on_the_results": {"notes": ["The conductivity would be 6% higher without four-phonon scattering, and 5% lower in the relaxation-time approximation.", "Our own correction for the longest sound waves, which phono3py's mesh samples poorly, gives 11% of the conductivity.", "By the fitted force constants, the lowest optical mode at Γ is 96 cm⁻¹, moving the atoms mostly perpendicular to c, with 74% of its kinetic energy on Al (34% on Al4 and 30% on Al2) and 20% on C (13% on C2); and the lowest mode of the waves that double the cell, at q = (0, 0, 3/2), is 51 cm⁻¹, moving the atoms mostly perpendicular to c, with 69% of its kinetic energy on Al (35% on Al2 and 25% on Al3), 16% on N (11% on N1) and 15% on C (15% on C2).", "A separate calculation of its harmonic spectrum, by frozen waves, found no imaginary mode at its own wavevectors."]}, "run_times": {"this_property": ["Drawing of randomly displaced supercells: 2 s on 4 vCPUs (AMD EPYC).", "r²SCAN single point, 88 runs: from 11 s (45 atoms, 48 k-points) to 35 s (75 atoms, 56 k-points) on 16 vCPUs (AMD EPYC), summing to 29 min.", "phono3py and FourPhonon, phonon Boltzmann transport with three-phonon scattering and randomly sampled four-phonon processes, after a fit of force constants to given forces (15 atoms, 507 three-phonon q-points): 4.2 min on 16 vCPUs (AMD EPYC).", "Together these used 8.9 vCPU-hours."]}}